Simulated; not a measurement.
{"formula": "Zr5NbRu4", "space_group": "P4/mmm", "property": "plasma frequency and Fermi velocity", "method": {"name": "r²SCAN", "program": "The DFT code and BoltzTraP2 26.3.1", "known_error": "In our tests on 28 metals, its plasma frequencies missed the measured ones by 13% in the median and were mostly too high, most of all in the magnets Fe and FeSn, at 1.7 and 2.6 times the measured."}, "notes": ["BoltzTraP2 interpolated the bands from 304 irreducible k-points. The sums over the Fermi surface are at 300 K, without spin–orbit coupling. The plasma frequency is Drude's, unscreened. All electrons are taken to have one mean free path λ, which isn't calculated. Correlations that make electrons heavier are left out."], "values": {"plasma_frequency_eV": 4.27, "rms_fermi_velocity_1e5_m_per_s": 5.21, "resistivity_times_mean_free_path_1e-16_ohm_m2": 14.7, "lowest_plasma_frequency_eV": 3.12, "highest_plasma_frequency_eV": 4.74, "resistivity_times_mean_free_path_along_best_axis_1e-16_ohm_m2": 11.8, "resistivity_times_mean_free_path_along_worst_axis_1e-16_ohm_m2": 29.0}, "structure": {"cell": {"a": 3.263, "c": 16.829}, "sites": [["Zr", "1a", 0, 0, 0], ["Zr", "2g", 0, 0, 0.1943], ["Zr", "2g", 0, 0, 0.3877], ["Nb", "1d", 0.5, 0.5, 0.5], ["Ru", "2h", 0.5, 0.5, 0.0968], ["Ru", "2h", 0.5, 0.5, 0.2901]], "relaxed_in": "r²SCAN", "starting_structure": "a calculated one from the Alexandria database"}, "ground_state": {"method": "r²SCAN", "program": "dft", "energy_above_hull_meV_per_atom": 26, "magnetic_order": "none"}, "notes_on_the_results": {"notes": ["The plasma frequency is 4.74 eV in the ab plane and 3.12 along c, with a root mean square of 4.27. On their own k-mesh, these sums have 0.46 states per eV and atom at the Fermi level.", "The resistivity times λ is 11.8 × 10⁻¹⁶ Ω m² in the ab plane and 29.0 along c, with a harmonic mean of 14.7."]}, "run_times": {"this_property": ["r²SCAN single point with band energies (10 atoms, 288 k-points, bands at 56 k-points): 12 s on 4 vCPUs (AMD EPYC).", "r²SCAN single point with band energies, 4 runs (10 atoms, 288 k-points): from 7 s (bands at 128 k-points) to 16 s (bands at 320 k-points) on 16 vCPUs (AMD EPYC), summing to 52 s.", "BoltzTraP2, band interpolation and Boltzmann transport, 3 runs (10 atoms, 8 bands): from 4 s (56 irreducible k-points) to 5 s (304 irreducible k-points) on 4 vCPUs (AMD EPYC), summing to 13 s.", "Together these used 16 vCPU-minutes."]}}